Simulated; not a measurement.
{"what": "The least recoil energy that knocks H off a surface, as in sputtering and in the ion step of plasma atomic layer etching", "surface": "Si(100)-(2×1), with one H on each dimer atom", "kick": "It's given to the H atom, 50° from the outward normal, towards one azimuth that was drawn at random from those with no atom straight ahead.", "series": "Other records change the material, its ending, the modifier, its coverage, the kicked atoms or the angle.", "method": "Born–Oppenheimer molecular dynamics in plane-wave PAW DFT, with r²SCAN in VASP, a cutoff of 400 eV and no dipole correction. It has a shifted 2×2 mesh, Gaussian smearing of 0.08 eV, whose free energy it follows, and the PAW files H and Si.", "search": "The kicked atoms are given one common velocity, and the rest start still, at 0 K. Velocity Verlet moves them on VASP's forces, with no thermostat and a time step that keeps each move under about 0.1 Å. As bonds stretch, the electrons are solved again from spin-polarised starts, and a lower state is taken. A trial near the threshold then goes back to about where that state became the lower. The energy that it still gains is added to the outward motion of the kicked atoms and their ligands. A trial ends once the leading atom has turned back, or has come clear, with whatever it carries, by 2.5 Å more than the covalent radii's sum and at least 4 Å, or by 0.8 Å less once it's over the whole slab and pulled by under 0.2 eV/Å. One that does neither in 1.6 ps or 700 steps, or that nears the slab's next image, counts as not leaving. One that is clear counts as leaving if it has energy to spare. That is its kinetic energy along the normal, less the binding that remains and the numerical drift of the total energy, of which a hot molecule, or one with atoms that weren't kicked, is charged only its rise's share. The binding comes from the slab and the fragment calculated apart, each neutral and as it stands. Kicks are tried until one that takes it off and one that doesn't lie within 6%. That assumes that a stronger kick never does less, which can fail where the atom runs into others or can take them with it. Where that seemed likely, a weaker kick was tried too.", "limits": "This is one site and one direction, and counts only the first flight. What leaves is taken to be neutral, and the electrons stay in their lowest state that was found. Their total spin is free to change, which a real flight may be too quick for, and would then cost more. There are no vibrations, which would spread the threshold, and no spin–orbit coupling, which would lower it for a heavy open-shell atom. It isn't the ion energy at which sputtering begins, since an ion passes on only part of its energy, and that has to be turned outwards.", "check_against_measurements": "Three thresholds in r²SCAN were checked against electron-beam damage. A threshold's largest part is the energy to free an atom, which was checked by 24 elements' cohesive energies, without zero-point or spin–orbit terms. In r²SCAN those are a mean of 0.36 eV (6%) off, and the differences between elements 0.51 eV (25%), of which 94% have the right sign. The three thresholds meet the marks that were set beforehand, but those differences miss theirs, of 20%, so a comparison between elemental solids is rough. Its bonds to other elements weren't checked.", "slab": "H₂₄Si₅₆, over 118 Å². The slab was cut from the bulk crystal, with 7 atomic layers and an H-capped back. The lowest 2 layers and their H are held. This is the flat monohydride, whereas a wafer that was last cleaned in HF is rougher and richer in H. Its lattice is r²SCAN+rVV10's, from our DFT code. Its free atoms were relaxed in r²SCAN in VASP, to a largest force of 0.03 eV/Å.", "threshold_in_r²SCAN": {"eV": 4.59, "between_eV": [4.465, 4.711], "found": "as the middle of those two kicks, to within 2.7%", "the_H_leaves_just_above_it_as": "H", "ratio_to_the_frozen_removal_energy": 1.31, "note": "After a kick of 4.465 eV, H turns back, with any bonds to the slab stretched far or broken. It then still has 0.9 eV of sideways motion, and wasn't followed further, so it might bounce off, and a kick under this threshold remove it in the end."}, "the_kicked_atoms": {"about": "In r²SCAN, before the kick. Bonds are judged by distance, up to 1.25 times the covalent radii's sum, but none is counted between a compound's cations, and only one for an H on a non-metal. Bader's charges scatter by about 0.1 e between like atoms, and divide a bond between the host's own atoms unreliably.", "kicked_mass_Da": 1.0, "depth_of_the_H_under_the_highest_atom_Å": 0.0, "bonds_to_the_rest_Å": {"H–Si": [1.49]}, "Bader_charges_e": {"the_kicked_H": -0.61, "mean_of_the_atoms_that_hold_it": {"Si": 0.6}}, "the_slab's_gap_on_these_k_points_eV": 1.72}, "frozen_removal_energy": {"about": "The energy to take the kicked atoms far away with every atom frozen, theirs and the slab's, as single points on the r²SCAN structure. The slab and the free atoms are each neutral, and each the lowest that a few starting spins led to. The other methods start from r²SCAN's electronic states, and only rVV10 has long-range dispersion. Nothing relaxes, so it's more than a desorption energy.", "eV": {"r²SCAN": 3.51, "r²SCAN+rVV10": 3.52, "PBEsol": 3.51, "RPBE": 3.35, "HSE06": 3.49}, "the_methods": "agree that it costs energy", "spread_eV": 0.17, "spread_%_of_r²SCAN's": 4.7, "moments_in_r²SCAN_μB": {"free H": 1, "the slab that is left": 1.0}}, "trials_in_r²SCAN": [{"kick_eV": 4.465, "outcome": "the H turned back, while still moving fast sideways", "after_fs": 107, "steps_calculated": 166, "highest_rise_Å": 2.22, "gained_by_changes_of_spin_state_eV": 0.02, "drift_of_the_total_energy_%_of_the_kick": -0.8}, {"kick_eV": 4.711, "outcome": "H leaves", "after_fs": 56, "steps_calculated": 102, "highest_rise_Å": 3.04, "kinetic_energy_along_the_normal_eV": 0.06, "binding_that_remains_eV": 0.01, "spare_eV": 0.07, "gained_by_changes_of_spin_state_eV": 0.02, "drift_of_the_total_energy_%_of_the_kick": -0.3}, {"kick_eV": 6.043, "outcome": "H leaves", "after_fs": 25, "steps_calculated": 65, "highest_rise_Å": 2.94, "kinetic_energy_along_the_normal_eV": 0.54, "binding_that_remains_eV": 0.01, "spare_eV": 0.54, "gained_by_changes_of_spin_state_eV": 0.03, "drift_of_the_total_energy_%_of_the_kick": -0.2}, {"kick_eV": 8.105, "outcome": "H leaves", "after_fs": 18, "steps_calculated": 62, "highest_rise_Å": 3.05, "kinetic_energy_along_the_normal_eV": 1.32, "binding_that_remains_eV": 0.01, "spare_eV": 1.32, "gained_by_changes_of_spin_state_eV": 0.01, "drift_of_the_total_energy_%_of_the_kick": -0.1}], "the_slowest_flight_that_left": {"about": "In r²SCAN, after the kick of 4.711 eV. The rise, the kinetic energy and the pull are along the normal, for the centre of mass of the kicked atoms with any ligands that hung on them, less any that have broken away. Their moment is that within the PAW spheres, which hold only part of it.", "columns": ["fs", "rise_Å", "kinetic_energy_eV", "the_cell's_potential_energy_eV", "pull_back_eV_per_Å", "moment_μB"], "rows": [[3.23, 0.54, 0.87, 1.68, 2.39, 0.0], [8.68, 1.01, 0.22, 3.2, 0.42, 0.33], [17.24, 1.5, 0.14, 3.46, 0.1, 0.36], [28.52, 2.01, 0.08, 3.52, 0.04, 0.38], [41.24, 2.5, 0.07, 3.53, 0.02, 0.38], [55.23, 3.0, 0.06, 3.53, 0.01, 0.38]], "hardest_pull_eV_per_Å": 2.57, "at_a_rise_of_Å": 0.39, "as_H_comes_clear": {"angle_from_the_normal_deg": 76, "kinetic_energy_of_its_sideways_motion_eV": 1.07, "kinetic_energy_of_the_slab_eV": 0.03, "largest_move_of_an_atom_of_the_slab_Å": 0.09}}, "least_energy_of_a_particle_that_could_give_the_kick": {"about": "By the kinematics of one elastic head-on collision, from the r²SCAN threshold. They hold only for one direct hit from behind the atom, as by an electron that has crossed a thin foil, and aren't thresholds for a plasma's ions.", "an_ion_eV": {"He": 7.14, "Ne": 25.3, "Ar": 47.8, "Kr": 97.7, "Xe": 152.0}, "an_electron_keV": 2.11}, "tests_of_the_method": {"The frozen removal energy in r²SCAN on a Γ-centred 3×3 mesh": {"eV": 3.51, "difference_eV": 0.0, "difference_%": 0.0}}, "structure": {"about": "In Å, with atoms counted from 0.", "cell": [[10.872, 0.0, 0.0], [0.0, 10.872, 0.0], [0.0, 0.0, 24.3]], "symbols": ["Si", "Si", "Si", "Si", "Si", "Si", "Si", "Si", "Si", "Si", "Si", "Si", "Si", "Si", "Si", "Si", "Si", "Si", "Si", "Si", "Si", "Si", "Si", "Si", "Si", "Si", "Si", "Si", "Si", "Si", "Si", "Si", "Si", "Si", "Si", "Si", "Si", "Si", "Si", "Si", "Si", "Si", "Si", "Si", "Si", "Si", "Si", "Si", "Si", "Si", "Si", "Si", "Si", "Si", "Si", "Si", "H", "H", "H", "H", "H", "H", "H", "H", "H", "H", "H", "H", "H", "H", "H", "H", "H", "H", "H", "H", "H", "H", "H", "H"], "positions": [[5.436, 5.436, 2.928], [8.154, 8.154, 2.928], [5.436, 0.0, 2.928], [8.154, 2.718, 2.928], [0.0, 5.436, 2.928], [2.718, 8.154, 2.928], [0.0, 0.0, 2.928], [2.718, 2.718, 2.928], [9.513, 6.795, 4.287], [1.359, 9.513, 4.287], [9.513, 1.359, 4.287], [1.359, 4.077, 4.287], [4.077, 6.795, 4.287], [6.795, 9.513, 4.287], [4.077, 1.359, 4.287], [6.795, 4.077, 4.287], [8.177, 5.412, 5.644], [0.023, 8.13, 5.644], [8.13, 0.023, 5.644], [10.848, 2.741, 5.644], [2.695, 5.459, 5.644], [5.412, 8.177, 5.644], [2.741, 10.848, 5.644], [5.459, 2.695, 5.644], [1.359, 6.795, 7.085], [4.077, 9.512, 7.085], [1.359, 1.359, 6.918], [4.077, 4.077, 6.918], [6.794, 6.795, 6.917], [9.513, 9.513, 6.917], [6.795, 1.359, 7.085], [9.512, 4.077, 7.085], [0.0, 5.436, 8.486], [2.718, 8.153, 8.486], [0.0, 0.0, 8.233], [2.718, 2.718, 8.233], [5.436, 5.436, 8.233], [8.154, 8.153, 8.233], [5.436, 0.0, 8.486], [8.154, 2.718, 8.487], [4.154, 6.718, 9.726], [6.872, 9.435, 9.726], [4.0, 1.436, 9.726], [6.717, 4.154, 9.726], [9.436, 6.872, 9.726], [1.282, 9.59, 9.727], [9.59, 1.281, 9.726], [1.436, 4.0, 9.726], [3.226, 4.928, 10.945], [5.944, 7.646, 10.946], [2.21, 0.508, 10.945], [4.928, 3.225, 10.945], [7.647, 5.943, 10.945], [10.364, 8.661, 10.945], [8.661, 10.364, 10.945], [0.507, 2.21, 10.945], [4.63, 4.63, 2.006], [6.242, 6.242, 2.006], [7.348, 7.348, 2.006], [8.959, 8.959, 2.006], [4.632, 10.068, 2.0], [6.239, 0.804, 2.0], [7.35, 1.914, 2.0], [8.957, 3.522, 2.0], [0.804, 6.239, 2.0], [10.068, 4.632, 2.0], [3.522, 8.957, 2.0], [1.914, 7.35, 2.0], [0.806, 0.806, 2.006], [10.066, 10.066, 2.006], [1.912, 1.912, 2.006], [3.524, 3.524, 2.006], [2.847, 5.306, 12.339], [5.566, 8.025, 12.34], [2.589, 0.13, 12.339], [5.306, 2.847, 12.339], [8.025, 5.564, 12.339], [10.742, 8.283, 12.339], [8.282, 10.743, 12.339], [0.129, 2.588, 12.339]], "held_atoms": [0, 1, 2, 3, 4, 5, 6, 7, 8, 9, 10, 11, 12, 13, 14, 15, 56, 57, 58, 59, 60, 61, 62, 63, 64, 65, 66, 67, 68, 69, 70, 71], "kicked_atoms": [72], "direction_of_the_kick": [-0.664, -0.382, 0.643], "moves_of_over_0.2_Å_by_the_end_of_the_trial_at_4.711_eV": {"H 72": [-6.46, -5.58, 3.04]}}, "run_times": ["r²SCAN relaxation in VASP (80 atoms): 131 s on 32 vCPUs (Intel Xeon).", "single point in VASP (r²SCAN), 7 runs (79 to 80 atoms): 100 to 415 s each on 32 vCPUs (AMD EPYC).", "single points of a free atom or molecule in VASP, in several spin states (r²SCAN) (1 atoms): 19 s on 16 vCPUs (Intel Xeon).", "a leg of a r²SCAN trajectory in VASP, 7 runs (80 atoms): 2,646 to 4,709 s each on 32 vCPUs (AMD EPYC, Intel Xeon).", "single points in VASP (r²SCAN, r²SCAN+rVV10, PBEsol, RPBE), 2 runs (79 to 80 atoms): 152 to 236 s each on 32 vCPUs (AMD EPYC, Intel Xeon).", "single points of a free atom or molecule in VASP, in several spin states (r²SCAN, r²SCAN+rVV10, PBEsol, RPBE) (1 atoms): 44 s on 16 vCPUs (Intel Xeon).", "r²SCAN single point in VASP, with Bader's charges by critic2 (80 atoms): 73 s on 32 vCPUs (AMD EPYC).", "single points in VASP (r²SCAN, HSE06), 2 runs (79 to 80 atoms): 573 to 955 s each on 32 vCPUs (AMD EPYC).", "single points of a free atom or molecule in VASP, in several spin states (r²SCAN, HSE06) (1 atoms): 64 s on 16 vCPUs (AMD EPYC)."]}